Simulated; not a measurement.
{"formula": "CsNaNpF6", "space_group": "P-31c", "property": "Bader charges", "method": {"name": "r²SCAN+U (U = 1 eV on Np), with Bader's analysis of the density", "program": "our DFT code", "known_error": "In our tests on over 100 crystals, our DFT code's and VASP's mean charges of an element differed by 0.01 e in the median, and by about 0.3 e at most, in perchlorates, where our DFT code's match a calculation with all the electrons."}, "notes": ["A Bader charge is not an oxidation state: in a salt it's usually smaller, and in an alloy it also counts how the atoms share the space.", "Our own script averages the atoms' charges, and gives any maximum of the density on a bond between two like atoms of a non-metal or metalloid to those atoms.", "The values leave out spin–orbit coupling.", "The remaining notes are on the crystal's structure and ground state.", "The ground state's moments on neptunium are the spins alone, without the orbital moments that spin–orbit coupling brings. The real moments on neptunium, and their order, may be quite different, or they may vanish.", "With spin–orbit coupling a gap in r²SCAN+U is usually too narrow, so it needn't be nearer the real one than the gap without.", "r²SCAN+U can choose the wrong magnetic order, or give one to a crystal that really has none."], "caution": "The crystal's structure or ground state is in some doubt; see the notes after the results.", "values": {"mean_charges_e": {"Cs": 0.95, "Na": 0.91, "Np": 2.77, "F": -0.77}, "mean_basin_volumes_Å3": {"Cs": 38.4, "Na": 8.3, "Np": 17.2, "F": 18.9}}, "structure": {"cell": {"a": 6.064, "c": 12.644}, "sites": [["Cs", "2b", 0, 0, 0], ["Na", "2c", "1/3", "2/3", 0.25], ["Np", "2d", "2/3", "1/3", 0.25], ["F", "12i", 0.0169, 0.3877, 0.6555]], "relaxed_in": "r²SCAN+U (U = 1 eV on Np)", "starting_structure": "a calculated one from the Alexandria database"}, "ground_state": {"method": "r²SCAN+U", "program": "our DFT code", "energy_above_hull_meV_per_atom": 47, "magnetic_order": "ferromagnetic", "kind_of_order_is_decided_in_this_method": false}, "notes_on_the_results": {"notes": ["The basins leave out 12% of the cell, where the density is under 0.001 electrons per bohr³.", "The remaining notes are on the crystal's structure and ground state.", "The magnetic order is undecided, since the lowest states are too close to rank with confidence."]}, "run_times": {"this_property": ["Our DFT code, r²SCAN+U single point with Bader charges (18 atoms, 108 k-points, spin-polarised): 29 s on 16 vCPUs (Intel Xeon)."]}}